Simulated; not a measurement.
{"property": "capture of carriers at a defect's level", "host": "wurtzite AlN", "formula": "AlN", "space_group": "P6_3mc", "defect": "Zr on a site of Al next to a vacancy of Al", "symbol": "Zr_Al–v_Al", "level": "(-1/-2)", "series": ["Capture at the levels of Zr_Al–v_Al in wurtzite AlN", "Capture at the (-1/-2) level of Zr_Al in wurtzite AlN, alone and with a neighbouring defect", "Capture at the (-1/-2) level of v_Al in wurtzite AlN, alone and with a neighbouring defect"], "method": "Every value is calculated by DFT, and not measured, in our plane-wave PAW DFT code. Each is under its method's name: the screened hybrid HSE06; DD-r²SCAN, which is r²SCAN with a share of 1/ε∞ = 0.236 of unscreened exact exchange; the middle-range hybrid HISS; or plain r²SCAN, whose gap is too narrow. The cell has 160 sites, on r²SCAN's lattice, with one mean-value k-point and smooth cutoffs centred on 480 eV (HSE06 and HISS) and 510 eV (DD-r²SCAN and r²SCAN). Each charge's start came from a search of many sites, shapes and spins in r²SCAN and HSE06, on an earlier build. HSE06 relaxed those starts. To find two states that a downhill path joins, one charge's structure is then given the other charge and relaxed. Each method relaxed both states at those spins, and followed each along the line through the minima, with closed shells kept unpolarised. Lower electronic states were searched for at both minima's structures, and not at the other points. The points take a looser SCF tolerance than the default, which moved a test's energy by under 0.2 meV. Where the carrier leaves its orbital on the defect, the difference of the two curves is extended as a straight line. Levels have Kumagai and Oba's correction (Phys. Rev. B 89, 195205), and count from that method's own band edges. The ions beyond the cell are added, as a second vibration that a point charge displaces, to the relaxation energies, Huang–Rhys factors, light, barriers and cross-sections. Cross-sections follow Alkauskas, Yan and Van de Walle (Phys. Rev. B 90, 075202), on each method's anharmonic curves. All take HSE06's electron–phonon coupling with the bands within 26 meV of the edge, uncorrected for the cell's charge, and a point charge's Sommerfeld factor at HSE06's harmonic mean mass. That analysis is by our own code. There is no spin–orbit coupling, dispersion term, vibrational entropy or narrowing of the gap by vibrations.", "lab_check": {"result": "This kind missed most of the marks that were set before it was compared with measurements. Only its levels passed. The figures are HSE06's, mostly for Si, Ge and GaN, and no gate oxide or silicon nitride was checked.", "levels": "Passed in HSE06 and DD-r²SCAN, and missed in the other two. 55 of 57 were found, and missed by 0.13 eV on average (10% of the gap), and by up to 0.67. DD-r²SCAN's missed by 0.13, HISS's by 0.18 and r²SCAN's by 0.28. Differences within a host missed by 0.14 eV, which is 90% of their mean size, though those over 0.2 eV had the right sign in 93% of pairs. The only three in oxides (Ga₂O₃ and ZnO) were all about 0.4 eV too shallow (34 to 71% of their depth). HSE06's gaps of GaN and AlN are 8% too narrow, and the other hybrids' 5 to 16% too wide. Oxides' gaps may be further off.", "relaxation_energies": "Missed. 20 were too large by 0.17 eV on average (53% of the measured mean), as an offset and not a factor, and the other hybrids' were larger still. In GaN about 0.07 eV of that comes from how the measured ones are defined. Changes within a host were good to 28%, and those over 0.1 eV had the right sign in 96% of pairs. Ten phonon energies were 37% too low, largely as they leave out the ions beyond the cell.", "light": "Missed. All 16 energies were too low, by 0.45 eV on average (17%; DD-r²SCAN's missed by 12% and HISS's by 11%) and by up to 1.3 in ZnO, though changes over 0.2 eV within a host all had the right sign. Ten widths in GaN were within 11% on average, but their order was unreliable.", "cross_sections": "Missed badly. 30 of 44 got a value. The 16 that release under three times their relaxation energy were off by a median factor of 10, and by up to 10⁵. The other 14 were off by a median factor of about 6,000, and by up to 10¹⁰ or more, nearly all too low, as were all 7 at attractive centres.", "barriers": "Missed. The cross-sections' own had a value for only 11, which missed by 0.02 eV on average, or as much as their size. Of the 16 classical barriers on the curves, 8 were under 0.1 eV, and the rest were 0.12 to 2.3 eV. So a high barrier or a small cross-section here doesn't show that the real capture is slow."}, "known_error": "A random sample, of 69 levels of 25 defects, was repeated in HSE06 in a cell about twice as large, at one k-point. In gaps over 2 eV the levels moved by 0.3% of the gap on average, the relaxation energies by 1.5% of their mean and the barriers by 5% of theirs. In narrower gaps those were 1.3%, 7% and 27%, the last mostly in a few cases. Cross-sections typically moved under twofold, but at worst by over 10⁵ (in Ge). By the later, fuller set of those repeats, about one in nine distances between the minima, and one in seven Huang–Rhys factors, moved by 10% or more. Searching 26 crossings in all coordinates changed their barriers by about 20% of their mean, and lowered 5 by over 0.1 eV. In a small cell, VASP's HSE06 repeated 172 sums of the two relaxation energies to 0.3% of their mean in the wider gaps, and to 0.5% in the narrower. In one more it ended in another electronic state, and was 55% higher. A barrier that rests on an extended curve is rough. Searching 61 defects again, with three times the random moves, found a lower state at 7 of their 183 stable charges (4%).", "definitions": "Q is the mass-weighted distance along the straight line from the higher charge's minimum (x = 0) to the lower's (x = 1). A charge's relaxation energy is its energy at the other's structure above its own minimum. Its phonon energy is from the cell's curvature along Q about that minimum, and its Huang–Rhys factor counts the phonons in its relaxation. A barrier on the curves is the least classical energy at which the two states meet, with the carrier at its band's edge. Tunnelling or a crossing off the line can make a real activation energy far lower, and a repulsive centre's field adds to it. Marcus's is (released − λ)²/4λ, for the mean relaxation energy λ, where the two are within twofold. A capture is inverted if it releases more than the final charge's relaxation energy. Light's energies are vertical ones, between the level and that band's edge. They're given where they lie in the gap and both charges keep the carrier on the defect, and don't show that it glows. A width is at half height, for a Gaussian. It takes one vibration along the line for all those in the cell, and so is narrower than they would give wherever soft and stiff ones both take part. A cross-section is for direct capture by many phonons alone, into one final structure, and is the coefficient over √(3kT/m), with the density-of-states mass. It leaves out capture through excited or hydrogen-like states, other vibrations, Auger capture and light, so a real one can be far larger. The carrier is taken to be in its band, though many oxides trap holes by themselves. A host's atom between the sites, with an empty site beside it, has sometimes just swung aside by about 1 Å, with its bonds whole. A small v is a vacancy.", "notes_with_values_in_HSE06_unless_they_name_another_method": ["Some of these results are doubtful; see the notes after them."], "band_gap_eV": {"HSE06": 5.59, "DD-r²SCAN": 6.65, "HISS": 6.62, "r²SCAN": 4.91}, "level_above_valence_band_eV": {"HSE06": 2.4, "DD-r²SCAN": 2.98, "HISS": 2.93, "r²SCAN": 1.91}, "distance_between_the_minima_u½Å": {"HSE06": 1.21, "DD-r²SCAN": 1.22, "HISS": 1.22, "r²SCAN": 1.04}, "longest_move_of_an_atom_Å": {"HSE06": 0.12, "DD-r²SCAN": 0.13, "HISS": 0.13, "r²SCAN": 0.1}, "part_of_each_relaxation_energy_from_ions_beyond_the_cell_eV": 0.2, "states": [{"charge": -1, "net_spin_μB": 1, "structure_in_HSE06": "One Zr lies 0.41 Å from a 4-fold site of Al, with 5 N at 1.93 to 2.52 Å. A 4-fold site of Al is empty, 2.69 Å from the Zr.", "relaxation_energy_eV": {"HSE06": 0.67, "DD-r²SCAN": 0.8, "HISS": 0.9, "r²SCAN": 0.52}, "phonon_energy_meV": {"HSE06": 57, "DD-r²SCAN": 60, "HISS": 61, "r²SCAN": 51}, "Huang_Rhys_factor": {"HSE06": 10.0, "DD-r²SCAN": 12.0, "HISS": 13.0, "r²SCAN": 8.1}}, {"charge": -2, "net_spin_μB": 0, "structure_in_HSE06": "One Zr lies 0.45 Å from a 4-fold site of Al, with 5 N at 1.92 to 2.47 Å. A 4-fold site of Al is empty, 2.66 Å from the Zr.", "relaxation_energy_eV": {"HSE06": 0.84, "DD-r²SCAN": 0.89, "HISS": 0.93, "r²SCAN": 0.65}, "phonon_energy_meV": {"HSE06": 62, "DD-r²SCAN": 64, "HISS": 66, "r²SCAN": 60}, "Huang_Rhys_factor": {"HSE06": 12.0, "DD-r²SCAN": 12.0, "HISS": 13.0, "r²SCAN": 9.2}}], "electron_capture": {"reaction": "Zr_Al–v_Al(-1) + e⁻ → Zr_Al–v_Al(-2)", "centre": "repulsive", "energy_released_eV": {"HSE06": 3.2, "DD-r²SCAN": 3.67, "HISS": 3.69, "r²SCAN": 3.0}, "Marcus's_barrier_eV": {"HSE06": 1.98, "DD-r²SCAN": 2.35, "HISS": 2.12, "r²SCAN": 2.49}, "emitted_light_eV": {"HSE06": 2.36, "DD-r²SCAN": 2.78, "HISS": 2.76, "r²SCAN": 2.35}, "its_width_at_0_K_eV": {"HSE06": 0.58, "DD-r²SCAN": 0.6, "HISS": 0.61, "r²SCAN": 0.54}, "absorbed_light_that_frees_the_carrier_eV": {"HSE06": 3.87, "DD-r²SCAN": 4.47, "HISS": 4.58, "r²SCAN": 3.52}, "doubts_on_the_cross_section": "In HSE06 the capture releases over three times its relaxation energy, where one vibration gives far too little, and other routes usually take over. The coupling along the line is very weak, as it is where symmetry forbids it, so other vibrations, or a band just past the edge, may carry the capture.", "direct_multiphonon_cross_section_at_300_K_cm²": {"HSE06": "under 1e-24", "DD-r²SCAN": "under 1e-24", "HISS": "under 1e-24", "r²SCAN": "under 1e-24"}, "in_HSE06": {"coupling_eV_per_u½Å": 0.0009, "coupling_taken_at": "Zr_Al–v_Al(-1)", "Sommerfeld_factor_at_300_K": 0.0077}}, "hole_capture": {"reaction": "Zr_Al–v_Al(-2) + h⁺ → Zr_Al–v_Al(-1)", "centre": "attractive", "energy_released_eV": {"HSE06": 2.4, "DD-r²SCAN": 2.98, "HISS": 2.93, "r²SCAN": 1.91}, "barrier_rests_on_an_extended_curve_in": "HSE06, DD-r²SCAN, HISS and r²SCAN", "barrier_on_the_curves_eV": {"HSE06": "1.0 to 2.1, by where the extension begins"}, "Marcus's_barrier_eV": {"HSE06": 0.9, "DD-r²SCAN": 1.34, "HISS": 1.12, "r²SCAN": 0.75}, "emitted_light_eV": {"HSE06": 1.73, "DD-r²SCAN": 2.17, "HISS": 2.03, "r²SCAN": 1.38}, "its_width_at_0_K_eV": {"HISS": 0.6, "r²SCAN": 0.44}, "absorbed_light_that_frees_the_carrier_eV": {"HSE06": 3.23, "DD-r²SCAN": 3.87, "HISS": 3.85, "r²SCAN": 2.55}, "doubts_on_the_cross_section": "An attractive centre often captures much faster through its hydrogen-like states.", "direct_multiphonon_cross_section_at_300_K_cm²": {"DD-r²SCAN": 1.1e-21, "HISS": 1.1e-20, "r²SCAN": 3.6e-19}, "its_range_among_the_hybrids_in_decades": 1.0, "in_HSE06": {"coupling_eV_per_u½Å": 0.058, "coupling_taken_at": "Zr_Al–v_Al(-1)", "Sommerfeld_factor_at_300_K": 32.0}}, "agreement_between_methods": {"the_level_lies": {"in the gap's lower half": "HSE06, DD-r²SCAN, HISS and r²SCAN"}, "the_lower_barrier_on_the_curves_is": {"the hole's": "DD-r²SCAN, HISS and r²SCAN"}, "the_electron's_capture_is": {"inverted": "HSE06, DD-r²SCAN, HISS and r²SCAN"}, "the_hole's_capture_is": {"inverted": "HSE06, DD-r²SCAN, HISS and r²SCAN"}, "range_of_λ_among_the_hybrids_as_percent_of_its_mean": 19}, "atoms_in_HSE06": {"orbital_that_takes_the_carrier": "By Löwdin's projections at x = 0.5 and one k-point, which can make like atoms differ, it has 69% on N6 (mostly p) and 7% on N3 (mostly p), and 3% on the half of the atoms that is furthest from the defect.", "bonds_and_near_distances_that_change_most_Å_from_-1_to_-2": ["Al1–N6 1.887 → 1.797", "Al2–N6 1.867 → 1.781", "Al3–N6 1.870 → 1.787", "N1–N3 3.314 → 3.380", "N2–Zr1 2.522 → 2.475", "N2–N1 3.368 → 3.411", "Al1–N8 1.864 → 1.904", "Al2–N9 1.872 → 1.911", "N2–N3 3.434 → 3.469"], "shortest_distances_between_a_vacancy's_neighbours_Å": ["N–N 3.31 → 3.38 (3.07 in the perfect crystal)", "N–N 3.39 → 3.39 (3.07 in the perfect crystal)", "N–N 3.37 → 3.41 (3.07 in the perfect crystal)", "N–N 3.43 → 3.47 (3.11 in the perfect crystal)", "N–N 3.48 → 3.48 (3.11 in the perfect crystal)", "N–N 3.52 → 3.50 (3.11 in the perfect crystal)"], "columns": "atom | place at x = 0, in Å from the defect's middle | move to x = 1, in Å | moments at x = 0 and 1, in μB | Bader charges likewise", "nearest_atoms": ["Zr1 | -0.74 0.42 1.04 | 0.00 0.00 -0.04 | 0.00 0.00 | 2.37 2.36", "N2 | -0.99 0.57 -1.46 | -0.01 0.02 0.01 | 0.01 0.00 | -2.38 -2.38", "N3 | 2.43 0.55 -1.66 | 0.02 0.03 0.00 | 0.03 0.00 | -2.40 -2.41", "N4 | -2.54 -0.56 0.80 | 0.00 0.00 0.00 | 0.00 0.00 | -2.30 -2.30", "N5 | -0.79 2.48 0.80 | 0.00 0.01 0.00 | 0.00 0.00 | -2.30 -2.31", "N7 | -0.83 0.48 3.30 | -0.01 0.01 0.00 | 0.00 0.00 | -2.35 -2.37", "N8 | 0.72 -0.42 -4.08 | 0.00 -0.01 0.01 | 0.01 0.00 | -2.48 -2.48", "Al1 | 0.74 -2.21 -3.57 | 0.00 -0.01 0.12 | 0.03 0.00 | 2.48 2.48", "Al2 | -0.87 -3.13 -1.01 | 0.07 0.01 -0.04 | 0.03 0.00 | 2.48 2.48", "Al3 | 2.35 -3.13 -1.00 | -0.08 0.02 -0.04 | 0.03 0.00 | 2.48 2.48", "N9 | -2.40 -2.25 -1.65 | 0.00 -0.01 0.00 | 0.00 0.00 | -2.49 -2.49"]}, "curves_in_HSE06": {"columns": "x | Q in u½Å | the cell's energy in eV above its own minimum, of Zr_Al–v_Al(-1) | of Zr_Al–v_Al(-2). Brackets mark a point that the curve leaves out, as one charge's electrons are changing their state there or before it, and a dash one that wasn't obtained.", "points": ["-2.21 | -2.67 | 2.587 | 5.753", "-1.60 | -1.94 | 1.390 | 3.921", "-1.03 | -1.25 | 0.594 | 2.485", "-0.50 | -0.60 | 0.140 | 1.391", "0.00 | 0.00 | 0.000 | 0.636", "0.25 | 0.30 | 0.035 | 0.363", "0.50 | 0.61 | 0.139 | 0.163", "0.75 | 0.91 | 0.297 | 0.041", "1.00 | 1.21 | (0.470) | 0.000", "1.46 | 1.77 | (0.783) | 0.146", "1.93 | 2.34 | (1.316) | 0.609", "2.40 | 2.91 | – | 1.409", "2.88 | 3.49 | – | 2.610"]}, "host_crystal": {"primitive_cell_Å": ["3.1071 0.0000 0.0000", "-1.5536 2.6908 0.0000", "0.0000 0.0000 4.9789"], "supercell_matrix": [[-4, 0, 0], [1, -2, 2], [2, 5, 0]], "nearest_image_Å": 12.4, "means_over_directions_in_r²SCAN": {"optical_permittivity": 4.24, "static_permittivity": 8.23, "mean_longitudinal_optical_phonon_meV": 113}, "masses_of_one_band_and_valley_in_HSE06": {"electron": {"density_of_states": 0.3, "harmonic_mean": 0.3}, "hole": {"density_of_states": 1.6, "harmonic_mean": 0.64}}}, "notes_on_the_results": {"notes_with_values_in_HSE06_unless_they_name_another_method": ["This Zr_Al–v_Al(-1) lies 0.04 eV above the lowest that was found at that charge. The level between the two charges' lowest states is at 2.44 eV from the valence band's edge.", "In HSE06 the range of the hole's barrier includes an extension from a point at which two orbitals seem to mix, which tends to be too high.", "In HSE06 and DD-r²SCAN the carrier changes its orbital on the defect between the minima. The curves keep to one orbital, so barriers beyond that change are less sure."]}, "run_times": ["HSE06 relaxation and search for lower electronic states in our DFT code, 3 runs (159 atoms): 18 to 24 s each on one H100.", "HSE06 in our DFT code: both charges' relaxations, the points of both curves, and the searches for lower electronic states (159 atoms): 108 s on one H100.", "HSE06 relaxation of the perfect supercell, and band edges in the primitive cell, in our DFT code (160 atoms): 16 s on one H200.", "HSE06 electron–phonon couplings with the band edges in our DFT code (159 atoms): 88 s on one H100.", "DD-r²SCAN in our DFT code: both charges' relaxations, the points of both curves, and the searches for lower electronic states (159 atoms): 169 s on one H100.", "DD-r²SCAN relaxation of the perfect supercell, and band edges in the primitive cell, in our DFT code (160 atoms): 17 s on one H200.", "HISS in our DFT code: both charges' relaxations, the points of both curves, and the searches for lower electronic states (159 atoms): 160 s on one H100.", "HISS relaxation of the perfect supercell, and band edges in the primitive cell, in our DFT code (160 atoms): 34 s on one H200.", "r²SCAN in our DFT code: both charges' relaxations, the points of both curves, and the searches for lower electronic states (159 atoms): 685 s on 32 vCPUs (Intel Xeon Platinum 8488C).", "r²SCAN relaxation of the perfect supercell, and band edges in the primitive cell, in our DFT code (160 atoms): 12 s on one H200."]}